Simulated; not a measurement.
{"formula": "MnInAlS4", "space_group": "Imma", "property": "magnetic ground state among collinear orders", "method": {"name": "r²SCAN", "program": "dft", "known_error": "On insulators without a U in our tests, it told rightly whether a magnet has a net moment or is an antiferromagnet in 124 of 135, missed measured ordered moments by 0.4 μB on average, and gave an order to 9 of 22 that really have none. Its competing phases and elements may have used any of our builds. Put on one zero, their energies agreed within 0.13 meV per atom in nine of ten, but about one magnetic run in fifty ended in another state."}, "notes": ["The moments are spins alone, and a site's is that within a sphere whose radius is about 0.4 of its atom's shortest bond."], "caution": "Some of these results are doubtful; see the notes after them.", "values": {"magnetic_order": "antiferromagnetic", "kind_of_order_is_decided_in_this_method": true, "net_moment_μB_per_formula_unit": 0.0, "site_moments_μB": {"Mn": [4.34, -4.34]}, "list_of_orders": [{"order": "the ground state's order (spins opposed in all of the Mn–Mn pairs at 3.66 Å, none at 6.41 Å and none at 7.46 Å)", "energy_meV_per_magnetic_atom": -15.8}, {"order": "spins opposed in half of the Mn–Mn pairs at 3.66 Å, half at 6.41 Å and all at 7.46 Å", "energy_meV_per_magnetic_atom": -15.4}, {"order": "spins opposed in none of the Mn–Mn pairs at 3.66 Å, all at 6.41 Å and none at 7.46 Å", "energy_meV_per_magnetic_atom": -13.9}, {"order": "spins opposed in all of the Mn–Mn pairs at 3.66 Å, half at 6.41 Å and all at 7.46 Å", "energy_meV_per_magnetic_atom": -13.1}, {"order": "parallel spins", "energy_meV_per_magnetic_atom": 0}]}, "structure": {"cell": {"a": 7.319, "b": 7.459, "c": 10.426}, "sites": [["Mn", "4c", 0.25, 0.25, 0.25], ["In", "4a", 0, 0, 0], ["Al", "4e", 0, 0.25, 0.6336], ["S", "8h", 0, 0.0079, 0.2498], ["S", "8i", 0.2487, 0.25, 0.4962]], "relaxed_in": "r²SCAN", "starting_structure": "a calculated one from the Alexandria database"}, "ground_state": {"method": "r²SCAN", "program": "dft", "energy_above_hull_meV_per_atom": 51}, "notes_on_the_results": {"notes": ["By their coarse meshes of k-points, the list's energies can be several meV off.", "Spins are opposed in all of the Mn–Mn pairs at 3.66 Å. The spins form alternating (100) layers, 3.7 Å apart.", "This is the lowest state found from nine collinear starts. The list's distances and energies, per Mn, are from rougher runs with fewer k-points, on the structure relaxed from parallel spins. With the full k-points, and relaxed only where that promised a gain, this state lies 15.7 meV per Mn below parallel spins. Relaxing this order promised next to no gain, so its structure is the one to which the parallel start relaxed. The list leaves out further states, from −13.0 up.", "Without a U, the gap in r²SCAN of a compound with moments on an open d shell can be several times too narrow."]}}